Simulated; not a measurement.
{"formula": "La2MnPd3Ge4", "space_group": "P-4m2", "property": "relaxed structure and formation energy", "method": {"name": "r²SCAN", "program": "dft", "known_error": "On magnetic metals in our tests, it missed measured formation enthalpies by 0.08 eV per atom and volumes by 2% on average. Its competing phases and elements may have used any of our builds. Put on one zero, their energies agreed within 0.13 meV per atom in nine of ten, but about one magnetic run in fifty ended in another state."}, "notes": ["A learned potential took the relaxation's first steps, and DFT finished it. No distortion of lower symmetry was looked for, except any that an order of spins or orbitals brings, so the crystal may be unstable against one.", "The hull is built from a list of measured and predicted phases of these elements, in the same method. Most of those were relaxed by a learned potential and then loosely by DFT, which in a few left the potential's cell as it was.", "In our tests the cohesive energies of 22 transition metals missed by 0.4 eV per atom on average, and a compound carries its elements' errors in proportion.", "The states at the Fermi level are averaged over about 0.1 eV.", "A label such as Pd1 counts that element's sites, in the structure's order.", "Our list of phases has no other structure of this formula, so none was compared.", "r²SCAN can give a metal moments that are too large, or that the real one lacks, and can choose the wrong order."], "structure": {"cell": {"a": 4.332, "c": 10.462}, "sites": [["La", "2g", 0, 0.5, 0.2547], ["Mn", "1a", 0, 0, 0], ["Pd", "1b", 0.5, 0.5, 0], ["Pd", "2g", 0, 0.5, 0.6241], ["Ge", "1c", 0.5, 0.5, 0.5], ["Ge", "1d", 0, 0, 0.5], ["Ge", "2g", 0, 0.5, 0.865]], "relaxed_in": "r²SCAN", "before_relaxation": {"source": "a calculated one from the Alexandria database", "space_group": "P-4m2", "cell": {"a": 4.335, "c": 10.502}, "sites": [["La", "2g", 0, 0.5, 0.253], ["Mn", "1a", 0, 0, 0], ["Pd", "1b", 0.5, 0.5, 0], ["Pd", "2g", 0, 0.5, 0.6283], ["Ge", "1c", 0.5, 0.5, 0.5], ["Ge", "1d", 0, 0, 0.5], ["Ge", "2g", 0, 0.5, 0.8692]]}}, "values": {"formation_energy_eV_per_atom": -0.824, "energy_above_hull_meV_per_atom": 19, "cohesive_energy_eV_per_atom": 4.71, "band_gap_eV": 0.0, "states_at_fermi_level_per_eV_per_atom": 0.41, "unenhanced_sommerfeld_coefficient_mJ_per_K2_per_mol_of_atoms": 0.98, "density_g_per_cm3": 7.97, "volume_Å3_per_atom": 19.63, "magnetic_order": "antiferromagnetic", "kind_of_order_is_decided_in_this_method": true, "net_moment_μB_per_formula_unit": 0.0, "dimensions_of_bonding": 3, "is_polar": false, "nearest_neighbours_Å": {"Pd–Ge": 2.52, "Mn–Ge": 2.59, "La–Ge": 3.31}, "neighbours": {"La": "8 Ge (4 at 3.31 and 4 at 3.36 Å), 6 Pd (4 at 3.32 and 2 at 3.43 Å) and 2 Mn at 3.43 Å", "Mn": "4 Ge at 2.59 Å, 4 Pd at 3.06 Å and 4 La at 3.43 Å", "Pd1": "4 Ge at 2.59 Å, 4 Mn at 3.06 Å and 4 La at 3.43 Å", "Pd2": "5 Ge (1 at 2.52 and 4 at 2.53 Å) and 4 La at 3.32 Å", "Ge1 and Ge2": "4 Pd at 2.53 Å, 4 Ge at 3.06 Å and 4 La at 3.36 Å", "Ge3": "3 Pd (1 at 2.52 and 2 at 2.59 Å), 2 Mn at 2.59 Å and 4 La at 3.31 Å"}, "lowest_mixture_of_other_formulas": [{"formula": "LaPd2Ge2", "space_group": "I4/mmm", "share_of_atoms": 0.5, "formation_energy_eV_per_atom": -0.886, "structure_is_from": "the Materials Project"}, {"formula": "LaMnPdGe2", "space_group": "I-4m2", "share_of_atoms": 0.5, "formation_energy_eV_per_atom": -0.799, "structure_is_from": "Alexandria"}], "energy_above_that_mixture_meV_per_atom": 19}, "notes_on_the_results": {"notes": ["The formation energy is relative to double hcp La, antiferromagnetic δ-Mn (lower in r²SCAN than its usual form), fcc Pd (ferromagnetic in r²SCAN, unlike the real metal; the moments lower that metal by about 10 meV per Pd atom) and diamond Ge."]}, "run_times": {"relaxation_and_ground_state": ["The learned potential PET-OMat, first guess at the structure, which DFT may not use (10 atoms): 12 s on 4 vCPUs (Intel Xeon).", "r²SCAN single point, 3 runs (10 atoms, spin-polarised): from 20 s (64 k-points) to 57 s (432 k-points) on 4 vCPUs (AMD EPYC), summing to 1.8 min.", "r²SCAN single point, 8 runs (spin-polarised): from 21 s (20 atoms, 128 k-points, light settings) to 72 s (20 atoms, 256 k-points) on 16 vCPUs, summing to 4.8 min.", "r²SCAN relaxation, 3 runs (spin-polarised): from 21 s (10 atoms, 196 k-points, 5 steps) to 72 s (20 atoms, 256 k-points, 4 steps) on 16 vCPUs (AMD EPYC), summing to 2.6 min.", "r²SCAN single point with band energies (20 atoms, 256 k-points, bands at 70 k-points, spin-polarised): 74 s on 16 vCPUs (AMD EPYC).", "Together these used 2.4 vCPU-hours."]}}